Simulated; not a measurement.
{"formula": "CsMgInF6", "space_group": "Imma", "property": "relaxed structure and formation energy", "method": {"name": "r²SCAN", "program": "dft", "known_error": "On oxides and halides in our tests, it missed measured formation enthalpies by 0.07 eV per atom and volumes by 1% on average. Its competing phases and elements may have used any of our builds. Put on one zero, their energies agreed within 0.13 meV per atom in nine of ten, but about one magnetic run in fifty ended in another state."}, "notes": ["A learned potential took the relaxation's first steps, and DFT finished it. No distortion of lower symmetry was looked for, except any that an order of spins or orbitals brings, so the crystal may be unstable against one.", "The hull is built from a list of measured and predicted phases of these elements, in the same method. Most of those were relaxed by a learned potential and then loosely by DFT, which in a few left the potential's cell as it was.", "A label such as F1 counts that element's sites, in the structure's order.", "The formation energy is relative to bcc Cs, hcp Mg, tetragonal In and F₂ molecules.", "Our list of phases has no other structure of this formula, so none was compared.", "The relaxed crystal is itself among the listed phases, one from the Materials Project.", "The gap of a halide in r²SCAN is typically 25 to 35% too narrow, by our tests."], "values": {"formation_energy_eV_per_atom": -3.252, "energy_above_hull_meV_per_atom": 0, "cohesive_energy_eV_per_atom": 4.37, "band_gap_eV": 5.56, "gap_is_direct": false, "least_direct_gap_eV": 5.64, "density_g_per_cm3": 4.23, "volume_Å3_per_atom": 16.82, "magnetic_order": "none", "dimensions_of_bonding": 3, "is_polar": false, "nearest_neighbours_Å": {"Mg–F": 1.93, "In–F": 2.06, "Cs–F": 3.09}, "neighbours": {"Cs": "12 F at 3.09 to 3.70 Å [2 more F at 4.02 Å]", "Mg": "6 F (2 at 1.93 and 4 at 2.00 Å) [MgF₆ octahedron]", "In": "6 F (4 at 2.06 and 2 at 2.12 Å) [InF₆ octahedron, angles 84 to 96°]", "F1": "2 Mg at 1.93 Å (148° apart) and 1 Cs at 3.09 Å", "F2": "2 In at 2.12 Å (131° apart) and 3 Cs (1 at 3.45 and 2 at 3.70 Å)", "F3": "1 Mg at 2.00 Å, 1 In at 2.06 Å and 2 Cs at 3.28 and 3.45 Å"}, "shortest_distances_of_other_pairs_Å": {"Mg–Mg": 3.7, "Mg–In": 3.77, "In–In": 3.86}, "lowest_mixture_of_other_formulas": [{"formula": "CsInF4", "space_group": "Pbcm", "share_of_atoms": 0.667, "formation_energy_eV_per_atom": -2.943, "structure_is_by_analogy": true}, {"formula": "MgF2", "space_group": "P4_2/mnm", "share_of_atoms": 0.333, "formation_energy_eV_per_atom": -3.835, "structure_is_from": "the Materials Project"}], "energy_above_that_mixture_meV_per_atom": -11}, "structure": {"cell": {"a": 7.405, "b": 7.711, "c": 10.607}, "sites": [["Cs", "4e", 0, 0.25, 0.5924], ["Mg", "4c", 0.25, 0.25, 0.25], ["In", "4a", 0, 0, 0], ["F", "4e", 0, 0.25, 0.3007], ["F", "4e", 0, 0.25, 0.9172], ["F", "16j", 0.206, 0.0658, 0.1208]], "relaxed_in": "r²SCAN", "before_relaxation": {"source": "a calculated one from the Materials Project", "space_group": "Imma", "cell": {"a": 7.517, "b": 7.839, "c": 10.779}, "sites": [["Cs", "4e", 0, 0.25, 0.6067], ["Mg", "4c", 0.25, 0.25, 0.25], ["In", "4a", 0, 0, 0], ["F", "4e", 0, 0.25, 0.3012], ["F", "4e", 0, 0.25, 0.9173], ["F", "16j", 0.2041, 0.0644, 0.1219]]}}, "notes_on_the_results": {"notes": ["Through its 6 F, Mg shares corners with 2 Mg (Mg–F–Mg 148°) and 4 In. Through its 6 F, In shares corners with 4 Mg and 2 In (In–F–In 131°). That count leaves out Cs.", "No moments survive from a start with parallel spins.", "The band gap is indirect, from a point near k = (0.58, 0, 0) to Γ. The least direct gap lies at Γ. Here k is in the reciprocal axes of the conventional cell."]}, "run_times": {"relaxation_and_ground_state": ["The learned potential PET-MAD, first guess at the structure, which DFT may not use (18 atoms): 12 s on 4 vCPUs (AMD EPYC).", "r²SCAN single point, 2 runs (18 atoms): 20 s (3×3×3 k-mesh, spin-polarised) and 21 s (5×5×5 k-mesh) on 4 vCPUs (Intel Xeon).", "r²SCAN relaxation (18 atoms, 3×3×3 k-mesh, 5 steps): 22 s on 4 vCPUs (Intel Xeon).", "r²SCAN single point with band energies (18 atoms, 3×3×3 k-mesh, bands at 55 k-points): 8 s on 16 vCPUs (Intel Xeon).", "r²SCAN single point with band energies (18 atoms, 3×3×3 k-mesh, bands at 11 k-points): 12 s on 4 vCPUs (Intel Xeon).", "Together these used 7.9 vCPU-minutes."]}}